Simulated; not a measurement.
{"formula": "Mg3TeO6", "space_group": "R3", "property": "doping limits", "method": {"name": "r²SCAN supercells of the charged native defects, at one k-point, corrected for their size, and set against HSE06's band edges", "program": "VASP 6.6.1, with our DFT code for the band edges and the permittivity, and pydefect 0.10.1 for the correction", "known_error": "Where two crystals' limits differed by 0.75 eV or more, the one with the lower value had reached the higher measured carrier density in 26 of 26 p-type pairs, mostly against three oxides, and 36 of 47 n-type ones, and in wide gaps the limits can be too hopeful by 0.7 eV or more."}, "notes": ["The limits are from vacancies of Mg, Te and O; the vacancy of a whole TeO₆ ion; interstitial Mg, Te and O; the antisites O on Mg, O on Te, Mg on O, Te on O, Te on Mg and Mg on Te. Net charges are in brackets, with any spin. With its electrons paired, each is taken at its usual charges, or, if it has none, at growing charges of both signs, up to one that is too great for it, and beyond 4 only as far as its ions' full charges lead. Unpaired electrons are tried where one of those states has a level for them. A listed state needn't be the defect's stable one anywhere in the gap, and at a high charge may include carriers that the host traps beside it. No molecular ion was calculated as an interstitial. The supercell has 80 atoms, and its images lie 10.3 Å apart. There, at one mean-value k-point, away from Γ, VASP relaxed 135 defect structures with PBEsol, and then, with r²SCAN, each defect's best at each charge that it held. A relaxation stops, often at its first step in the second functional, once it is predicted to gain under 4 meV more in the first or 8 meV in the second, and that gain is counted. One that runs out of steps may have up to 50 meV left. The size correction (after Kumagai and Oba) uses a static permittivity of 8.3 to 10.4 by axis.", "A limit is the Fermi level at which the first of these native defects costs nothing, and says nothing of whether a dopant dissolves or is shallow.", "The remaining notes are on the crystal's structure and ground state.", "The gap in r²SCAN is typically 20 to 30% too narrow, by our tests."], "caution": "The crystal's structure or ground state is in some doubt; see the notes after the results.", "structure": {"cell": {"a": 5.146, "c": 13.839}, "sites": [["Mg", "3a", 0, 0, 0], ["Mg", "3a", 0, 0, 0.2104], ["Mg", "3a", 0, 0, 0.4938], ["Te", "3a", 0, 0, 0.6991], ["O", "9b", 0.0352, 0.6983, 0.7698], ["O", "9b", 0.0451, 0.372, 0.2761]], "relaxed_in": "r²SCAN", "starting_structure": "a calculated one from the Open Quantum Materials Database"}, "values": {"host_band_gap_eV": 5.04, "p_type_limit_above_valence_band_eV": 1.35, "n_type_limit_below_conduction_band_eV": null, "growth_for_these_limits": "the best for each doping"}, "ground_state": {"method": "r²SCAN", "program": "our DFT code", "energy_above_hull_meV_per_atom": 10, "magnetic_order": "none"}, "notes_on_the_results": {"notes": ["Aligned by the mean electrostatic potential, HSE06's valence-band top lies 0.87 eV below r²SCAN's, and its conduction-band bottom 0.28 eV above r²SCAN's, whose gap is 3.89 eV with the supercell's settings. These values leave out spin–orbit coupling, which hardly changes the ground state's gap. The chemical potentials are bounded by the crystal's competing phases, calculated in our DFT code with r²SCAN at 0 K, and by O₂ at 1000 K and 1 bar, with free energies from CODATA and the NIST-JANAF tables. Any lower form of its own formula is ignored.", "p-type limit: 1.35 eV, counted from the valence-band top into the gap. With the Fermi level there, interstitial Mg (2+) and Te on Mg (4+) cost nothing. This is in the growth that favours p-type doping most, with chemical potentials, counted from the elements at 0 K, of −4.90 eV for Mg, −1.95 eV for Te and −1.10 eV for O, in equilibrium with O₂ gas at 1000 K and 1 bar.", "In that growth, with the Fermi level at the valence-band top, the formation energies, in the order in which the donors would pin it, are −2.71 eV for interstitial Mg (2+), −5.41 eV for Te on Mg (4+), −3.52 eV for Te on Mg (3+, spin 1/2), −2.04 eV for the O vacancy (2+), −1.97 eV for Te on Mg (2+), −2.35 eV for Mg on O (4+), −2.11 eV for the TeO₆ vacancy (6+), −0.98 eV for Mg on O (3+, spin 1/2), −1.91 eV for interstitial Te (6+), −1.24 eV for Te on O (6+), −0.91 eV for interstitial Te (5+, spin 1/2), −0.17 eV for interstitial Te (4+), −0.17 eV for Te on O (5+, spin 1/2), 0.00 eV for Te on O (4+), 0.26 eV for the TeO₆ vacancy (5+, spin 1/2), 0.24 eV for Mg on O (2+), 0.34 eV for the O vacancy (+, spin 1/2), 1.76 eV for interstitial Te (3+, spin 1/2), 2.22 eV for Te on O (3+, spin 1/2), 1.30 eV for interstitial Mg (+, spin 1/2), 3.70 eV for Te on O (2+), 4.06 eV for O on Mg (2+), 2.06 eV for Te on Mg (+, spin 1/2), 8.30 eV for O on Te (4+), 7.75 eV for O on Te (3+, spin 1/2), 8.57 eV for O on Te (2+, spin 1), 4.58 eV for O on Mg (+, spin 1/2), 6.63 eV for Te on O (+, spin 1/2) and 10.54 eV for O on Te (+, spin 1/2). Where a defect costs more at a greater charge, by these energies it never takes that charge with the Fermi level in the gap. For a lower form of Mg on O (4+) and a lower form of Te on O (6+) there is only a rough estimate from PBEsol, by which each would pin the Fermi level later. Interstitial Mg (2+) has 6 O at 2.02 to 2.06 Å and 1 Mg at 2.35 Å.", "n-type limit: not settled, since a calculation gave no energy for the Te vacancy (6−), which might pin first. The structures that did settle put it at 0.49 eV or more, counted from the conduction-band bottom into the gap. With the Fermi level at that value, the Mg vacancy (2−) costs nothing. This is with chemical potentials, counted from the elements at 0 K, of −4.14 eV for Mg, 0.00 eV for Te and −1.81 eV for O, in equilibrium with elemental Te and solid MgO from the Materials Project.", "In that growth, with the Fermi level at the conduction-band bottom, the formation energies, in the order in which the acceptors would pin it, are −0.98 eV for the Mg vacancy (2−), 1.53 eV for Mg on Te (4−), 2.31 eV for Mg on Te (3−, spin 1/2), 4.43 eV for O on Mg (4−), 3.97 eV for O on Mg (3−, spin 1/2), 2.78 eV for interstitial O (2−), 6.24 eV for Mg on O (4−), 10.85 eV for O on Te (6−, spin 1), 3.85 eV for O on Mg (2−), 6.01 eV for Mg on O (3−, spin 1/2), 8.17 eV for Te on O (4−), 2.17 eV for the Mg vacancy (−, spin 1/2), 9.70 eV for O on Te (4−), 7.65 eV for Te on O (3−, spin 1/2), 6.44 eV for Mg on O (2−), 9.81 eV for O on Te (3−, spin 1/2), 3.35 eV for interstitial O (−, spin 1/2), 6.98 eV for Te on O (2−), 4.89 eV for O on Mg (−, spin 1/2), 10.42 eV for O on Te (2−, spin 1), 6.82 eV for Mg on O (−, spin 1/2), 7.53 eV for Te on O (−, spin 1/2) and 11.60 eV for O on Te (−, spin 3/2). Where a defect costs more at a greater charge, by these energies it never takes that charge with the Fermi level in the gap. Around the Mg vacancy (2−), its 6 nearest O (at first 2.05 to 2.19 Å away) move about 0.15 Å outwards.", "HSE06 often falls short in a gap this wide. DD-RSH-CAM, a hybrid whose exact exchange follows the crystal's screening in r²SCAN, puts the band edges 7.0 eV apart, by our DFT code and without spin–orbit coupling. In oxides that is often 0.5 eV or more too wide. With its edges in place of HSE06's, the same defects would give a p-type limit of 2.78 eV. In our tests on four oxides and nitrides, published n-type limits lay within about 0.2 eV of DD-RSH-CAM's, and three p-type ones between the two hybrids'.", "O on Mg (4+), O on Mg (3+), Te on O (8+) and Te on O (7+) are left out, since each doesn't hold that charge here, and takes electrons from the valence band or from distant atoms. O on Te (5−) is left out, since it doesn't hold that charge here, and gives electrons to the conduction band or to distant atoms. Whether a defect holds a charge was tested only in PBEsol or r²SCAN, so a state that is left out might be held with the Fermi level between r²SCAN's band edge and HSE06's. One of the runs for each of O on Mg (2−), O on Mg (4−), O on Te (6−, spin 1) and Mg on O (4−) gave no usable energy, so a cheaper form may have been missed.", "The remaining notes are on the crystal's structure and ground state.", "The crystal lies 10 meV per atom above another structure of this formula, one from the Materials Project in space group R-3."]}, "run_times": {"this_property": ["Our DFT code, r²SCAN single point (10 atoms, 98 k-points): 8 s on 4 vCPUs (Intel Xeon).", "Our DFT code, HSE06 single point with band energies (10 atoms, 4×4×4 k-mesh, bands at 2 k-points): 26 s on 16 vCPUs (Intel Xeon).", "Our DFT code, r²SCAN single point with band energies (10 atoms, 6×6×6 k-mesh, bands at 4 k-points): 10 s on 4 vCPUs (Intel Xeon).", "Our DFT code, r²SCAN DFPT Γ-point phonons, permittivity and Born charges with their ground state (10 atoms, 98 k-points, further k-points of its own for the field's response): 26 s on 16 vCPUs (Intel Xeon).", "pydefect, finite-size charge corrections, 184 runs: 2 to 4 s each on 4 vCPUs, summing to 7.2 min.", "Our DFT code, r²SCAN DFPT permittivity and Born charges with their ground state (10 atoms, 98 k-points, further k-points of its own for the field's response): 10 s on 16 vCPUs (AMD EPYC).", "Our DFT code, RPA@r²SCAN dielectric matrix at one q-point with its ground state (10 atoms, 4 k-points, 950 empty bands, 150 eV screening cutoff): 7 s on 16 vCPUs (Intel Xeon).", "Our DFT code, DD-RSH-CAM single point (10 atoms, 4×4×4 k-mesh): 20 s on 16 vCPUs (Intel Xeon).", "Our DFT code, DD-RSH-CAM's screened stand-in single point with band energies (10 atoms, 4×4×4 k-mesh, bands at 2 k-points): 31 s on 16 vCPUs (Intel Xeon).", "Its runs, timed or not, include those on the perfect crystal, and any on an element, but not those behind its hull of competing phases."]}}